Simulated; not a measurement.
{"material": "amorphous Si₆₅H₃₅ at 2.146 g/cm³", "nominal_atomic_percent": {"H": 35.0, "Si": 65.0}, "how_its_cells_were_made": "Learned potentials (NEPs) cooled 6 melts of about 132 atoms (starting temperature 1800 to 2300 K) at 4.6 to 65 K/ps, at the stated density. Of several coolings of each, the amorphous one of lowest energy was annealed by the learned potential PET-MAD. The amorphous ones were 6 from NEP89. VASP, in r²SCAN+rVV10 without spin, then relaxed each glass's atoms at 0 K. Springs hindered gas molecules from forming while it was hot. The density is an input. So fast a quench leaves far more dangling bonds than a real film has, and the composition may really crystallise or unmix.", "cell": "Number 5 of 6. One cell's values scatter about the glass's.", "atoms_in_the_cell": {"H": 46, "Si": 85}, "structure": {"method": "A learned potential's quench, last relaxed in r²SCAN+rVV10 by our DFT code.", "cubic_cell_side_angstrom": 12.349, "positions_angstrom": {"H": [[11.87, 6.79, 1.42], [12.19, 8.55, 12.17], [10.54, 4.29, 1.42], [0.03, 3.3, 6.25], [1.81, 3.37, 9.53], [10.72, 11.68, 8.34], [0.78, 11.54, 8.42], [9.01, 3.59, 12.08], [1.46, 6.37, 7.21], [9.1, 6.18, 1.32], [1.37, 9.51, 4.21], [0.33, 6.41, 10.41], [9.64, 3.16, 9.69], [1.69, 4.85, 5.38], [1.73, 5.88, 9.55], [0.02, 0.63, 7.44], [0.91, 8.72, 6.46], [0.43, 6.96, 3.71], [10.74, 7.94, 3.61], [10.47, 8.75, 1.51], [9.59, 8.77, 5.56], [12.18, 2.85, 8.28], [9.03, 8.71, 3.09], [9.76, 10.71, 2.47], [9.28, 10.75, 6.73], [8.32, 7.12, 4.41], [2.2, 6.87, 11.82], [1.56, 11.41, 10.57], [11.69, 5.43, 6.71], [3.34, 8.73, 10.43], [4.46, 10.83, 9.53], [11.28, 1.05, 9.3], [6.91, 10.74, 9.66], [2.64, 1.0, 10.45], [2.58, 8.78, 7.68], [11.47, 1.62, 0.78], [10.5, 10.52, 0.03], [2.56, 7.44, 5.29], [0.09, 10.97, 4.17], [2.97, 11.72, 9.25], [4.07, 7.87, 6.4], [2.7, 10.62, 0.51], [0.18, 9.63, 9.27], [12.19, 4.25, 10.02], [0.68, 11.14, 2.04], [0.16, 11.13, 0.08]], "Si": [[5.75, 0.66, 11.46], [10.28, 4.34, 12.31], [3.06, 9.97, 6.92], [9.26, 10.81, 11.61], [9.64, 1.75, 6.76], [9.3, 11.26, 8.13], [6.24, 0.9, 5.08], [9.91, 6.46, 11.49], [1.94, 5.01, 6.85], [7.73, 8.8, 2.39], [4.68, 1.77, 8.33], [2.18, 11.8, 8.01], [5.64, 10.94, 10.42], [4.27, 7.61, 10.08], [3.18, 5.65, 9.68], [6.73, 9.47, 5.72], [5.2, 6.96, 6.73], [9.66, 3.49, 8.24], [11.45, 1.22, 10.77], [4.86, 6.1, 1.2], [10.76, 5.47, 7.86], [1.65, 4.42, 2.35], [6.19, 9.98, 3.58], [1.56, 3.47, 0.21], [7.95, 0.79, 8.14], [2.82, 7.36, 0.74], [1.27, 3.2, 8.15], [2.09, 1.24, 0.67], [5.72, 3.82, 8.55], [7.13, 3.62, 1.87], [3.48, 3.32, 3.35], [9.27, 0.85, 11.65], [1.72, 6.67, 2.61], [5.82, 8.31, 8.5], [4.07, 9.26, 3.21], [8.47, 5.41, 2.44], [7.92, 7.7, 9.13], [3.92, 1.74, 10.49], [11.55, 0.59, 6.22], [11.36, 7.06, 4.65], [8.67, 6.39, 7.36], [7.58, 11.4, 4.79], [9.63, 1.26, 3.22], [9.33, 9.53, 9.6], [7.6, 4.26, 7.34], [1.11, 0.15, 2.47], [5.8, 7.2, 11.77], [5.33, 10.24, 7.32], [5.65, 9.45, 12.15], [10.21, 4.96, 4.03], [0.26, 2.36, 5.11], [4.19, 2.06, 1.52], [7.57, 1.73, 10.33], [5.45, 6.25, 4.52], [6.51, 12.33, 1.3], [3.43, 3.9, 11.24], [12.04, 3.65, 3.26], [4.11, 5.16, 7.62], [11.39, 8.8, 8.76], [11.41, 6.68, 9.7], [8.23, 1.53, 1.42], [2.54, 1.96, 5.01], [7.01, 3.09, 5.36], [0.82, 12.17, 11.6], [2.86, 12.32, 3.93], [11.67, 1.62, 2.27], [12.03, 3.41, 11.23], [7.54, 10.32, 0.73], [8.39, 7.89, 5.67], [5.9, 0.15, 7.27], [6.61, 6.81, 2.64], [9.63, 11.37, 3.8], [2.61, 10.18, 4.68], [3.62, 9.53, 0.95], [5.02, 0.46, 3.04], [5.32, 3.93, 0.31], [6.72, 3.97, 10.67], [5.65, 4.05, 3.79], [2.67, 1.62, 7.26], [11.15, 7.81, 0.59], [9.2, 2.93, 4.8], [7.68, 6.2, 10.88], [3.39, 7.19, 4.07], [11.77, 8.77, 6.37], [11.39, 10.84, 5.22]]}}, "density": {"method": "It's an input.", "g_per_cm3": 2.15}, "pressure": {"method": "The static pressure at that density, in r²SCAN+rVV10 by our DFT code.", "known_error": "It was within 1.5 GPa of VASP's in 19 films. It depends on the quench, and isn't a prediction of a deposited film's stress.", "gpa": 5.4}, "thermal_conductivity": {"method": "Calculated by the harmonic theory of Allen and Feldman, in r²SCAN+rVV10 without spin, by our plane-wave PAW DFT code. That relaxed the cell's atoms again at its volume, to 0.003 eV/Å, and found its force constants by perturbation theory, at 500 eV and the k-point (¼, ¼, ¼). They were interpolated to 4×4×4 wavevectors. The long-ranged forces of the Born charges are left out in this cell, where the filled and empty levels at that k-point, which may be a defect's, lie within 0.5 eV, and the levels there are smeared by 0.05 eV. A mode's diffusivity sums its couplings to the others by the heat flux, and we gave that sum's delta function a Gaussian's standard deviation of 1.1 meV, which is four spacings of the lower half of the modes. The modes have Bose–Einstein statistics, and the structure is frozen at every temperature. Anharmonicity, the long free paths of sound waves, any electrons' heat and a film's interfaces are left out.", "known_error": "It failed its check, and can read far too low. For 17 films of silicon nitride, silicon and carbon at room temperature, it gave a median 0.7 of the measured value, and 0.4 to 1.0 for eight in ten. It told them apart no better than one constant does. Hydrogenated silicon came out at a third of the measured value, and a bulk diamond-like carbon at under a tenth. Three carbon films read 0.8 to 1.5 at room temperature, and 0.4 to 0.9 at 100 K.", "at_300_k_w_per_m_k": 0.544, "along_x_y_and_z_at_300_k_w_per_m_k": [0.476, 0.589, 0.566], "by_temperature_w_per_m_k": {"100 K": 0.329, "150 K": 0.421, "200 K": 0.48, "250 K": 0.518, "300 K": 0.544, "400 K": 0.574, "500 K": 0.591, "600 K": 0.6}}, "run_times": ["r²SCAN+rVV10 relaxation, perturbation theory and Allen–Feldman sums in our DFT code (131 atoms): 1,775 s on 16 vCPUs (AMD EPYC)."]}